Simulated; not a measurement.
{"formula": "Sc4SnSe3", "space_group": "I4/mmm", "property": "Mössbauer parameters", "of": {"nucleus": "119Sn"}, "method": {"name": "r²SCAN", "program": "dft", "known_error": "In our tests its isomer shifts missed 27 measured ones by 0.12 mm/s on average, and its splittings were typically a quarter off, and too large for tin(II)."}, "notes": ["The parameters are for atoms at rest. Velocities are for the γ ray of 23.87 keV. The splitting has the sign of eQVzz, for the excited level's tabulated quadrupole moment Q of −132 mb (Stone, IAEA, INDC(NDS)-0833, 2021).", "The isomer shift is against CaSnO₃ or SnO₂, from the density at the nucleus by a straight line that is fitted to the measured shifts of 27 sites. How well it ranks similar crystals hasn't been tested.", "Spin–orbit coupling is left out, which can move the gradients at and beside Sn. In our tests it moved some heavy elements' by next to nothing, and Bi's in Bi₂Se₃ by over half."], "values": {"sites": {"Sn": {"isomer_shift_mm_per_s": 1.91, "quadrupole_splitting_mm_per_s": 0.08, "Vzz_1e21_V_per_m2": -0.91, "asymmetry": 0, "Vzz_axis": "along c (towards a neighbouring Sc)"}}}, "structure": {"cell": {"a": 5.584, "c": 11.158}, "sites": [["Sc", "4c", 0, 0.5, 0], ["Sc", "4e", 0, 0, 0.2528], ["Sn", "2a", 0, 0, 0], ["Se", "2b", 0, 0, 0.5], ["Se", "4d", 0, 0.5, 0.25]], "relaxed_in": "r²SCAN", "starting_structure": "a calculated one from the Alexandria database"}, "ground_state": {"method": "r²SCAN", "program": "dft", "energy_above_hull_meV_per_atom": 50, "magnetic_order": "none"}, "notes_on_the_results": {"notes": ["By Löwdin's projections, Sn's valence shell holds 1.44 s and 3.54 p electrons, of which the p orbital along the axis of Vzz holds 1.20 electrons, and the two across it 1.17 each on average. These counts move charge from anions to cations, so they compare only between sites with like neighbours, and to about 0.03 electron. In our tests an imbalance of under 0.2 electron followed the gradient poorly. In a few test crystals an s electron was worth about +3.6 mm/s of shift, and a p electron −0.4."]}, "run_times": {"this_property": ["r²SCAN single point with electric field gradients (8 atoms, 2,304 k-points): 12 s on 16 vCPUs (AMD EPYC).", "r²SCAN single point with electric field gradients (8 atoms, 1,024 k-points): 27 s on 4 vCPUs (Intel Xeon).", "r²SCAN single point (8 atoms, 600 k-points): 23 s on 4 vCPUs (Intel Xeon).", "Together these used 6.5 vCPU-minutes."]}}